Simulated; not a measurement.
{"formula": "C14H20O3S", "space_group": "C2", "property": "orbital make-up of the electronic states", "method": {"name": "r²SCAN+rVV10, with Löwdin's projections of the states", "program": "our DFT code", "known_error": "In our tests on 61 crystals, our DFT code and VASP agreed within 0.05 eV on a centre and 1 point on a share nine times in ten, but another choice of orbitals often changes a share by 10 to 60% of itself, and typically moves a centre by 0.1 eV, or by 0.3 for an early metal's d and 0.7 for a metal's p."}, "notes": ["Our DFT code projects the states on free atoms' orbitals, made orthogonal by Löwdin's method, and our own script averages over energy, so counts and shares are approximate.", "A shell's centre is the mean energy of the middle 80% of its filled states, over all its element's atoms, and its marks are the means around their 10% and 90% points. Its count includes its share of the bonds, so a formally empty shell has one too.", "Energies are from the valence-band top, and states are counted down to −12 eV. A shell may have gaps between its marks, so its centre is a mean and needn't be a level. Weight in a distant band can pull a mark far out, and the centre too.", "The shares of the highest filled and the lowest empty state are means over any states that are degenerate with them. Those within 0.3 eV can differ, since a flatter band nearby can outweigh that state.", "The rest of the states lies in shells that aren't named, such as most elements' outer s, or in no orbital, as between the atoms.", "The remaining notes are on the crystal's structure and ground state.", "In a crystal of molecules, the gap in r²SCAN+rVV10 was typically 35 to 45% narrower than by G₀W₀ in our tests."], "caution": "Some of these results are doubtful; see the notes after them.", "values": {"filled_shells": {"C 2p": {"electrons_per_atom": 3.0, "centre_eV": -4.28, "lower_mark_eV": -8.8, "upper_mark_eV": -1.1}, "H 1s": {"electrons_per_atom": 0.7, "centre_eV": -5.25, "lower_mark_eV": -10.9, "upper_mark_eV": -2.5}, "O 2p": {"electrons_per_atom": 4.7, "centre_eV": -3.2, "lower_mark_eV": -7.3, "upper_mark_eV": -0.8}, "S 3p": {"electrons_per_atom": 1.8, "centre_eV": -7.02, "lower_mark_eV": -10.8, "upper_mark_eV": -4.0}}, "shares_within_0.3_eV_of_the_valence_band_top_percent": {"O 2p": 55, "C 2p": 37, "H 1s": 4, "the rest": 3}, "shares_within_0.3_eV_of_the_conduction_band_bottom_percent": {"C 2p": 81, "H 1s": 4, "S 3p": 3, "O 2p": 2, "the rest": 9}, "shares_of_the_highest_filled_state_percent": {"O 2p": 53, "C 2p": 40, "H 1s": 4, "the rest": 3}, "shares_of_the_lowest_empty_state_percent": {"C 2p": 82, "H 1s": 4, "S 3p": 3, "O 2p": 2, "the rest": 8}}, "structure": {"cell": {"a": 16.615, "b": 9.547, "c": 8.598, "beta": 89.25}, "sites": [["C", "4c", 0.0046, 0.0024, 0.245], ["C", "4c", 0.03, 0.1357, 0.1977], ["C", "4c", 0.0533, 0.8875, 0.2085], ["C", "4c", 0.0728, 0.9831, 0.6665], ["C", "4c", 0.1012, 0.1539, 0.114], ["C", "4c", 0.1022, 0.5753, 0.9537], ["C", "4c", 0.1156, 0.5774, 0.4079], ["C", "4c", 0.1252, 0.9037, 0.1266], ["C", "4c", 0.1292, 0.3347, 0.5155], ["C", "4c", 0.138, 0.5, 0.8187], ["C", "4c", 0.148, 0.0369, 0.078], ["C", "4c", 0.1497, 0.4887, 0.5378], ["C", "4c", 0.1882, 0.6068, 0.9051], ["C", "4c", 0.2402, 0.5088, 0.5482], ["H", "4c", -0.0073, 0.2261, 0.2249], ["H", "4c", 0.0345, 0.7839, 0.2459], ["H", "4c", 0.0505, 0.5643, 0.4009], ["H", "4c", 0.0904, 0.873, 0.6623], ["H", "4c", 0.0596, 0.6577, 0.9284], ["H", "4c", 0.0676, 0.02, 0.5465], ["H", "4c", 0.0641, 0.3202, 0.5138], ["H", "4c", 0.0918, 0.5179, 0.0608], ["H", "4c", 0.1211, 1.0436, 0.7187], ["H", "4c", 0.1292, 0.6878, 0.4282], ["H", "4c", 0.1205, 0.2569, 0.0757], ["H", "4c", 0.1545, 0.2698, 0.6072], ["H", "4c", 0.1435, 0.5467, 0.2977], ["H", "4c", 0.1635, 0.8149, 0.1013], ["H", "4c", 0.1541, 0.3903, 0.8329], ["H", "4c", 0.1539, 0.2983, 0.4042], ["H", "4c", 0.2005, 0.7066, 0.8496], ["H", "4c", 0.2324, -0.019, 0.5636], ["H", "4c", 0.2335, 0.9423, 0.3625], ["H", "4c", 0.255, 0.6179, 0.5728], ["O", "4c", 0.1081, 0.5411, 0.6765], ["O", "4c", 0.2236, 0.1722, 0.8581], ["O", "4c", 0.2409, 0.4224, 0.0996], ["S", "4c", 0.2366, 0.0572, 0.9652]], "relaxed_in": "r²SCAN+rVV10", "starting_structure": "a measured one from the Crystallography Open Database"}, "ground_state": {"method": "r²SCAN+rVV10", "program": "our DFT code", "energy_above_hull_meV_per_atom": 171, "magnetic_order": "none"}, "notes_on_the_results": {"notes": ["What a shell has below the lowest energy that is counted, as in the 2s bands of N, O and F, is left out, so its count can be short. That limit may run through a band here, so the marks and centres of H 1s and S 3p may depend on it.", "The remaining notes are on the crystal's structure and ground state.", "Its volume ends 8% smaller than in the measured structure from which it began. The calculation leaves out thermal and zero-point expansion."]}, "run_times": {"this_property": ["Our DFT code, r²SCAN+rVV10 single point with density of states (76 atoms, 3×3×3 k-mesh, 7×7×7 k-mesh for the density of states): 4.5 min on 16 vCPUs (AMD EPYC)."]}}